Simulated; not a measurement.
{"material": "F-43m BN(110) on Pnma GeSe(001)", "family": "junctions of semiconductors and insulators", "design": {"substrate": "GeSe", "film": "BN F-43m", "fit": 1}, "method": "One abrupt interface between two stoichiometric slabs in vacuum, at 0 K, with the film strained to the substrate. Indices are on the axes of each space group's standard setting. Each crystal was relaxed beforehand in r²SCAN+rVV10 in VASP. The learned potential PET-MAD ranked its faces and endings, and with D3 chose the arrangement, and but for magnetic metals and some other magnets set the film's thinning and inner displacements and each slab's far face, which DFT holds as they are. r²SCAN+rVV10 in our DFT code (PAW, 480 eV, dipole correction) relaxed up to 6 Å on each side of the interface, and the same atoms of each slab alone, for up to three pairs of endings. The values are those of the pair with the highest work of separation less the cost of its two cuts, which is the potential's less what the bare slabs gain in DFT. Band edges are those of the unstrained bulk crystals in HSE06, plus any spin–orbit shift from r²SCAN in VASP, lined up by the atoms' potentials in each slab's middle, and followed to the interface along any field there.", "check_against_measurements": {"summary": "The valence offsets were compared with published measurements on 103 pairs, whatever face was measured, and the conduction offsets on 40, many of them derived from measured gaps. They were 0.91 and 0.93 eV off (root mean square). Half of the valence offsets were within 0.38 eV, but 19 missed by over 1 eV, and the worst by 3.9 eV. Sorted afterwards, those with a face that is said to be made neutral by a partly filled plane, or with a warning of a field, did no better than predicting no change, and those with a gap of over 6 eV were about 1.2 eV off. The work and the dipole are unchecked. About a fifth of the library was added after this comparison: most of its magnets, ordered alloys and semimetals, every crystal of over 24 atoms, and those with Pr, Nd or a noble gas.", "properties": {"valence offset": {"bar": "missed, with a mean error in a change of 0.92 eV, against a bar of 0.35 and 1.76 for predicting no change", "least_change_taken_as_resolved": "0.95 eV"}, "conduction offset": {"bar": "missed, with a mean error in a change of 0.70 eV, against a bar of 0.35 and 1.42 for predicting no change", "least_change_taken_as_resolved": "0.95 eV"}}}, "known_limit": "Our DFT code often warns that a k-mesh, which is shifted off Γ, lacks the crystal's symmetry. For 107 bulk crystals with that warning, the HSE06 gaps were within 0.1 eV of VASP's. Its effect on the slabs is untested.", "warnings": ["Nothing tests how far the two crystals would react in time, or whether this interface could be grown. Other faces, endings or oxygen contents can give very different values."], "caution": "Some of these results are doubtful; see the notes after them.", "substrate": {"formula": "GeSe", "space_group": "Pnma", "lattice_lengths_A": [10.904, 3.785, 4.571], "face": "(001)", "cells_in_the_ending": 1, "outer_planes_before_relaxing": "Ge, Se₂ at 1.8 Å, Ge at 2.3 Å", "on_the_relaxed_bare_face": "each element's outermost atom lies at a depth of 0.0 Å for Ge and 1.3 Å for Se", "hse06_gap_eV": 1.33, "r2scan_rvv10_gap_without_spin_orbit_coupling_eV": 1.04, "spin_orbit_coupling_included": true, "bare_ionisation_energy_eV": 4.86, "bare_electron_affinity_eV": 3.53}, "film": {"formula": "BN", "space_group": "F-43m", "lattice_lengths_A": [3.611, 3.611, 3.611], "face": "(110)", "cells_in_the_ending": 1, "outer_planes_before_relaxing": "BN, BN at 1.3 Å, BN at 2.6 Å", "on_the_relaxed_bare_face": "each element's outermost atom lies at a depth of 0.0 Å for N and 0.2 Å for B", "note": "The lattice lengths are the unstrained crystal's, and the bare levels the strained film's.", "hse06_gap_eV": 5.79, "r2scan_rvv10_gap_without_spin_orbit_coupling_eV": 4.96, "spin_orbit_coupling_included": false, "bare_ionisation_energy_eV": 7.97, "bare_electron_affinity_eV": 2.17}, "fit": "9 cells of BN(110) on 2 of GeSe(001), with [1-1-4] along [010], in 82.6 Å² and 278 atoms; the film is strained by +0.7% and −1.1% in the plane and +0.3% along its normal", "values": {"valence_offset_eV": -2.29, "conduction_offset_eV": 2.17, "work_of_separation_J_per_m2": 0.4, "shortest_distance_across_A": 2.21, "interface_dipole_eV": 0.81, "alignment": "straddling (type I), with the lower conduction edge in GeSe and the higher valence edge in GeSe"}, "standard_errors": {}, "definitions": {"valence_offset_eV": "The film's valence edge less the substrate's.", "conduction_offset_eV": "The film's conduction edge less the substrate's.", "work_of_separation_J_per_m2": "The energy to part the interface into two relaxed slabs, with the film still strained.", "shortest_distance_across_A": "The shortest distance between an atom of the substrate and one of the film.", "interface_dipole_eV": "How far joining raises the film's levels against the substrate's, from where a common vacuum level puts them."}, "search": ["the learned potential PET-MAD, with D3's dispersion, relaxed 32 placings, and has a work of separation of 0.40 J/m² for this one", "GeSe ends, before relaxing and in one cell of its face, in Ge, Se₂ at 1.8 Å, Ge at 2.3 Å", "BN ends, before relaxing and in one cell of its face, in BN, BN at 1.3 Å, BN at 2.6 Å"], "other_endings": [], "bonding": "shortest distance across 2.21 Å (B–Ge, the film's atom first); contacts within 1.17 times their covalent radii and 0.7 Å of both atoms' shortest: B–Ge 2.4 per nm² at 2.21–2.22 Å", "structure": {"cell_A": [[7.571, 0.0, 0.0], [0.0, 10.904, 0.0], [0.0, 0.0, 51.2]], "symbols": "Ge Se Se Ge Ge Se Se Ge Ge Se Se Ge Ge Se Se Ge Ge Se Se Ge Ge Se Se Ge Ge Se Se Ge Ge Se Se Ge Ge Se Se Ge Ge Se Se Ge Ge Se Se Ge Ge Se Se Ge Ge Se Se Ge Ge Se Se Ge Ge Se Se Ge Ge Se Se Ge Ge Se Se Ge Ge Se Se Ge Ge Se Se Ge Ge Se Se Ge B N B N B N B N B N B N B N B N B N B N B N B N B N B N B N B N B N B N B N B N B N B N B N B N B N B N B N B N B N B N B N B N B N B N B N B N B N B N B N B N B N B N B N B N B N B N B N B N B N B N B N B N B N B N B N B N B N B N B N B N B N B N B N B N B N B N B N B N B N B N B N B N B N B N B N B N B N B N B N B N B N B N B N B N B N B N B N B N B N B N B N B N B N B N B N B N B N B N B N", "substrate_atoms": 80, "positions_from_the_learned_potential_A": [[2.84, 0.51, 6.81], [0.95, 1.53, 8.17], [2.84, 9.2, 8.09], [0.94, 4.1, 8.64], [0.94, 9.58, 9.77], [2.84, 3.81, 10.31], [0.95, 7.09, 10.39], [2.84, 1.29, 10.96], [2.84, 6.82, 12.08], [0.95, 1.61, 12.64], [2.84, 9.29, 12.75], [0.95, 4.11, 13.23], [0.95, 9.56, 14.45], [2.84, 3.84, 14.93], [0.95, 7.06, 15.03], [2.84, 1.34, 15.51], [2.84, 6.8, 16.74], [0.95, 1.61, 17.22], [2.84, 9.29, 17.32], [0.95, 4.11, 17.8], [0.95, 9.56, 19.02], [2.84, 3.84, 19.5], [0.95, 7.06, 19.6], [2.84, 1.34, 20.08], [2.84, 6.8, 21.31], [0.95, 1.61, 21.79], [2.84, 9.29, 21.89], [0.95, 4.11, 22.37], [0.95, 9.56, 23.59], [2.84, 3.84, 24.07], [0.95, 7.08, 24.15], [2.86, 1.35, 24.75], [2.85, 6.79, 25.84], [0.94, 1.59, 26.45], [2.79, 9.29, 26.53], [0.97, 4.08, 26.96], [0.93, 9.48, 28.26], [2.9, 3.6, 28.58], [1.09, 6.9, 28.43], [3.01, 5.72, 29.81], [6.62, 0.51, 6.81], [4.73, 1.53, 8.17], [6.62, 9.2, 8.09], [4.73, 4.1, 8.64], [4.73, 9.58, 9.77], [6.62, 3.81, 10.31], [4.73, 7.09, 10.39], [6.62, 1.29, 10.96], [6.63, 6.82, 12.08], [4.73, 1.61, 12.64], [6.62, 9.29, 12.75], [4.73, 4.11, 13.23], [4.73, 9.56, 14.45], [6.62, 3.84, 14.93], [4.73, 7.06, 15.03], [6.62, 1.34, 15.51], [6.62, 6.8, 16.74], [4.73, 1.61, 17.22], [6.62, 9.29, 17.32], [4.73, 4.11, 17.8], [4.73, 9.56, 19.02], [6.62, 3.84, 19.5], [4.73, 7.06, 19.6], [6.62, 1.34, 20.08], [6.62, 6.8, 21.31], [4.73, 1.61, 21.79], [6.62, 9.29, 21.89], [4.73, 4.11, 22.37], [4.73, 9.56, 23.59], [6.62, 3.84, 24.07], [4.75, 7.08, 24.15], [6.65, 1.34, 24.72], [6.64, 6.77, 25.86], [4.79, 1.6, 26.43], [6.56, 9.25, 26.61], [4.81, 4.12, 26.94], [4.64, 9.44, 28.3], [6.63, 3.82, 28.76], [4.72, 6.89, 28.51], [6.93, 6.03, 29.86], [7.56, 0.94, 44.17], [7.37, 2.37, 44.39], [6.48, 2.7, 43.15], [5.24, 1.78, 43.13], [4.38, 2.09, 41.81], [7.32, 2.39, 41.83], [6.48, 2.7, 40.56], [5.22, 1.79, 40.56], [0.17, 0.88, 39.27], [7.32, 2.39, 39.27], [6.48, 2.7, 37.99], [5.22, 1.79, 37.99], [4.38, 2.09, 36.71], [7.32, 2.39, 36.71], [6.48, 2.7, 35.43], [5.22, 1.79, 35.43], [4.38, 2.09, 34.18], [7.33, 2.39, 34.16], [6.49, 2.7, 32.85], [5.24, 1.78, 32.85], [4.21, 2.15, 31.83], [7.38, 2.37, 31.6], [0.83, 3.37, 44.17], [0.64, 4.79, 44.39], [7.32, 5.12, 43.15], [6.08, 4.2, 43.13], [5.22, 4.52, 41.81], [0.59, 4.82, 41.83], [7.32, 5.12, 40.56], [6.06, 4.21, 40.56], [1.02, 3.3, 39.27], [0.6, 4.82, 39.27], [7.32, 5.12, 37.99], [6.06, 4.21, 37.99], [5.22, 4.51, 36.71], [0.6, 4.82, 36.71], [7.32, 5.12, 35.43], [6.06, 4.21, 35.43], [5.22, 4.52, 34.19], [0.6, 4.81, 34.15], [7.34, 5.13, 32.85], [6.09, 4.2, 32.85], [5.04, 4.56, 31.86], [0.65, 4.81, 31.57], [4.2, 2.15, 44.17], [4.01, 3.58, 44.39], [3.11, 3.91, 43.15], [1.87, 2.99, 43.13], [1.01, 3.3, 41.81], [3.96, 3.61, 41.83], [3.12, 3.91, 40.56], [1.86, 3.0, 40.56], [4.38, 2.09, 39.27], [3.96, 3.6, 39.27], [3.12, 3.91, 37.99], [1.86, 3.0, 37.99], [1.02, 3.3, 36.71], [3.96, 3.6, 36.71], [3.12, 3.91, 35.43], [1.86, 3.0, 35.43], [1.01, 3.31, 34.18], [3.96, 3.6, 34.16], [3.11, 3.92, 32.86], [1.87, 3.0, 32.84], [0.83, 3.36, 31.81], [4.01, 3.58, 31.61], [1.68, 5.79, 44.17], [1.48, 7.22, 44.39], [0.59, 7.54, 43.15], [6.92, 6.63, 43.13], [6.06, 6.94, 41.81], [1.43, 7.24, 41.83], [0.6, 7.54, 40.56], [6.9, 6.63, 40.56], [1.86, 5.73, 39.27], [1.44, 7.24, 39.27], [0.6, 7.54, 37.99], [6.9, 6.63, 37.99], [6.06, 6.94, 36.71], [1.44, 7.24, 36.71], [0.6, 7.54, 35.43], [6.9, 6.63, 35.43], [6.07, 6.93, 34.16], [1.44, 7.24, 34.17], [0.59, 7.54, 32.86], [6.92, 6.62, 32.86], [5.98, 6.94, 31.67], [1.46, 7.25, 31.64], [5.04, 4.58, 44.17], [4.85, 6.01, 44.39], [3.95, 6.33, 43.15], [2.71, 5.41, 43.13], [1.85, 5.73, 41.81], [4.8, 6.03, 41.83], [3.96, 6.33, 40.56], [2.7, 5.42, 40.56], [5.22, 4.51, 39.27], [4.8, 6.03, 39.27], [3.96, 6.33, 37.99], [2.7, 5.42, 37.99], [1.86, 5.73, 36.71], [4.8, 6.03, 36.71], [3.96, 6.33, 35.43], [2.7, 5.42, 35.43], [1.86, 5.73, 34.17], [4.8, 6.03, 34.17], [3.96, 6.33, 32.87], [2.71, 5.42, 32.88], [1.82, 5.79, 31.67], [4.81, 5.98, 31.65], [2.52, 8.21, 44.17], [2.32, 9.64, 44.39], [1.43, 9.97, 43.15], [0.19, 9.05, 43.13], [6.9, 9.36, 41.81], [2.28, 9.66, 41.83], [1.44, 9.97, 40.56], [0.17, 9.06, 40.56], [2.7, 8.15, 39.27], [2.28, 9.66, 39.27], [1.44, 9.97, 37.99], [0.17, 9.06, 37.99], [6.9, 9.36, 36.71], [2.28, 9.66, 36.71], [1.44, 9.97, 35.43], [0.17, 9.06, 35.43], [6.9, 9.36, 34.18], [2.28, 9.66, 34.15], [1.43, 9.97, 32.84], [0.19, 9.06, 32.86], [6.72, 9.42, 31.82], [2.33, 9.65, 31.59], [5.88, 7.0, 44.17], [5.69, 8.43, 44.39], [4.8, 8.76, 43.15], [3.55, 7.84, 43.13], [2.69, 8.15, 41.81], [5.64, 8.45, 41.83], [4.8, 8.76, 40.56], [3.54, 7.85, 40.56], [6.06, 6.94, 39.27], [5.64, 8.45, 39.27], [4.8, 8.76, 37.99], [3.54, 7.85, 37.99], [2.7, 8.15, 36.71], [5.64, 8.45, 36.71], [4.8, 8.76, 35.43], [3.54, 7.85, 35.43], [2.7, 8.15, 34.18], [5.64, 8.45, 34.15], [4.81, 8.74, 32.83], [3.56, 7.84, 32.85], [2.51, 8.23, 31.83], [5.7, 8.42, 31.59], [3.36, 10.64, 44.17], [3.17, 1.16, 44.39], [2.27, 1.49, 43.15], [1.03, 0.57, 43.13], [0.17, 0.88, 41.81], [3.12, 1.18, 41.83], [2.28, 1.49, 40.56], [1.02, 0.58, 40.56], [3.54, 10.57, 39.27], [3.12, 1.18, 39.27], [2.28, 1.49, 37.99], [1.02, 0.58, 37.99], [0.17, 0.88, 36.71], [3.12, 1.18, 36.71], [2.28, 1.49, 35.43], [1.02, 0.58, 35.43], [0.17, 0.88, 34.18], [3.11, 1.18, 34.15], [2.27, 1.49, 32.83], [1.03, 0.58, 32.84], [7.57, 0.94, 31.82], [3.17, 1.16, 31.58], [6.72, 9.42, 44.17], [6.53, 10.85, 44.39], [5.64, 0.27, 43.15], [4.4, 10.26, 43.13], [3.54, 10.57, 41.81], [6.48, 10.88, 41.83], [5.64, 0.27, 40.56], [4.38, 10.27, 40.56], [6.9, 9.36, 39.27], [6.48, 10.87, 39.27], [5.64, 0.27, 37.99], [4.38, 10.27, 37.99], [3.54, 10.57, 36.71], [6.48, 10.87, 36.71], [5.64, 0.27, 35.43], [4.38, 10.27, 35.43], [3.54, 10.57, 34.18], [6.48, 10.88, 34.16], [5.64, 0.27, 32.84], [4.4, 10.26, 32.85], [3.37, 10.64, 31.83], [6.54, 10.85, 31.59]], "relaxed_positions_A": [[2.84, 0.51, 6.81], [0.95, 1.53, 8.17], [2.84, 9.2, 8.09], [0.94, 4.1, 8.64], [0.94, 9.58, 9.77], [2.84, 3.81, 10.31], [0.95, 7.09, 10.39], [2.84, 1.29, 10.96], [2.84, 6.82, 12.08], [0.95, 1.61, 12.64], [2.84, 9.29, 12.75], [0.95, 4.11, 13.23], [0.95, 9.56, 14.45], [2.84, 3.84, 14.93], [0.95, 7.06, 15.03], [2.84, 1.34, 15.51], [2.84, 6.8, 16.74], [0.95, 1.61, 17.22], [2.84, 9.29, 17.32], [0.95, 4.11, 17.8], [0.95, 9.56, 19.02], [2.84, 3.84, 19.5], [0.95, 7.06, 19.6], [2.84, 1.34, 20.08], [2.84, 6.8, 21.31], [0.95, 1.61, 21.79], [2.84, 9.29, 21.89], [0.95, 4.11, 22.37], [0.95, 9.56, 23.59], [2.84, 3.84, 24.07], [0.92, 7.08, 24.17], [2.86, 1.36, 24.78], [2.84, 6.78, 25.83], [0.93, 1.65, 26.47], [2.8, 9.32, 26.49], [0.95, 4.16, 26.98], [0.93, 9.5, 28.22], [2.89, 3.62, 28.58], [1.1, 6.92, 28.39], [3.02, 5.73, 29.82], [6.62, 0.51, 6.81], [4.73, 1.53, 8.17], [6.62, 9.2, 8.09], [4.73, 4.1, 8.64], [4.73, 9.58, 9.77], [6.62, 3.81, 10.31], [4.73, 7.09, 10.39], [6.62, 1.29, 10.96], [6.63, 6.82, 12.08], [4.73, 1.61, 12.64], [6.62, 9.29, 12.75], [4.73, 4.11, 13.23], [4.73, 9.56, 14.45], [6.62, 3.84, 14.93], [4.73, 7.06, 15.03], [6.62, 1.34, 15.51], [6.62, 6.8, 16.74], [4.73, 1.61, 17.22], [6.62, 9.29, 17.32], [4.73, 4.11, 17.8], [4.73, 9.56, 19.02], [6.62, 3.84, 19.5], [4.73, 7.06, 19.6], [6.62, 1.34, 20.08], [6.62, 6.8, 21.31], [4.73, 1.61, 21.79], [6.62, 9.29, 21.89], [4.73, 4.11, 22.37], [4.73, 9.56, 23.59], [6.62, 3.84, 24.07], [4.74, 7.08, 24.16], [6.64, 1.35, 24.73], [6.62, 6.76, 25.87], [4.79, 1.65, 26.47], [6.56, 9.28, 26.57], [4.79, 4.17, 26.94], [4.64, 9.49, 28.26], [6.62, 3.87, 28.78], [4.72, 6.91, 28.47], [6.88, 6.15, 29.79], [7.58, 0.93, 44.19], [7.39, 2.36, 44.41], [6.49, 2.68, 43.17], [5.25, 1.77, 43.15], [4.39, 2.08, 41.83], [7.34, 2.38, 41.85], [6.5, 2.68, 40.58], [5.24, 1.77, 40.58], [0.19, 0.87, 39.29], [7.34, 2.38, 39.29], [6.5, 2.68, 38.01], [5.24, 1.77, 38.01], [4.4, 2.08, 36.73], [7.34, 2.38, 36.73], [6.5, 2.68, 35.45], [5.24, 1.77, 35.45], [4.39, 2.08, 34.19], [7.34, 2.38, 34.18], [6.49, 2.68, 32.86], [5.25, 1.76, 32.88], [4.22, 2.13, 31.84], [7.39, 2.36, 31.62], [0.85, 3.35, 44.19], [0.66, 4.78, 44.41], [7.34, 5.11, 43.17], [6.09, 4.19, 43.15], [5.23, 4.5, 41.83], [0.61, 4.8, 41.85], [7.34, 5.11, 40.58], [6.08, 4.2, 40.58], [1.03, 3.29, 39.29], [0.61, 4.8, 39.29], [7.34, 5.11, 38.01], [6.08, 4.2, 38.01], [5.24, 4.5, 36.73], [0.61, 4.8, 36.73], [7.34, 5.11, 35.45], [6.08, 4.2, 35.45], [5.23, 4.51, 34.2], [0.61, 4.8, 34.17], [7.35, 5.12, 32.86], [6.1, 4.19, 32.88], [5.06, 4.54, 31.87], [0.66, 4.79, 31.59], [4.22, 2.14, 44.19], [4.02, 3.57, 44.41], [3.13, 3.9, 43.17], [1.89, 2.98, 43.15], [1.03, 3.29, 41.83], [3.97, 3.59, 41.85], [3.14, 3.89, 40.58], [1.87, 2.99, 40.58], [4.4, 2.08, 39.29], [3.98, 3.59, 39.29], [3.14, 3.89, 38.01], [1.87, 2.99, 38.01], [1.03, 3.29, 36.73], [3.98, 3.59, 36.73], [3.14, 3.89, 35.45], [1.87, 2.99, 35.45], [1.02, 3.29, 34.19], [3.98, 3.59, 34.19], [3.12, 3.91, 32.87], [1.88, 2.99, 32.87], [0.85, 3.35, 31.82], [4.02, 3.56, 31.64], [1.69, 5.78, 44.19], [1.5, 7.2, 44.41], [0.61, 7.53, 43.17], [6.94, 6.61, 43.15], [6.08, 6.93, 41.83], [1.45, 7.23, 41.85], [0.61, 7.53, 40.58], [6.92, 6.62, 40.58], [1.87, 5.71, 39.29], [1.45, 7.23, 39.29], [0.61, 7.53, 38.01], [6.92, 6.62, 38.01], [6.08, 6.92, 36.73], [1.45, 7.23, 36.73], [0.61, 7.53, 35.45], [6.92, 6.62, 35.45], [6.08, 6.92, 34.17], [1.45, 7.23, 34.18], [0.59, 7.53, 32.86], [6.93, 6.61, 32.88], [6.0, 6.93, 31.66], [1.48, 7.25, 31.66], [5.06, 4.56, 44.19], [4.86, 5.99, 44.41], [3.97, 6.32, 43.17], [2.73, 5.4, 43.15], [1.87, 5.71, 41.83], [4.82, 6.01, 41.85], [3.98, 6.32, 40.58], [2.71, 5.41, 40.58], [5.24, 4.5, 39.29], [4.82, 6.01, 39.29], [3.98, 6.32, 38.01], [2.71, 5.41, 38.01], [1.87, 5.71, 36.73], [4.82, 6.01, 36.73], [3.98, 6.32, 35.45], [2.71, 5.41, 35.45], [1.87, 5.71, 34.18], [4.82, 6.02, 34.18], [3.96, 6.31, 32.87], [2.72, 5.41, 32.89], [1.81, 5.78, 31.68], [4.83, 5.96, 31.64], [2.53, 8.2, 44.19], [2.34, 9.63, 44.41], [1.45, 9.95, 43.17], [0.21, 9.04, 43.15], [6.92, 9.35, 41.83], [2.29, 9.65, 41.85], [1.45, 9.95, 40.58], [0.19, 9.04, 40.58], [2.71, 8.14, 39.29], [2.29, 9.65, 39.29], [1.45, 9.95, 38.01], [0.19, 9.04, 38.01], [6.92, 9.35, 36.73], [2.29, 9.65, 36.73], [1.45, 9.95, 35.45], [0.19, 9.04, 35.45], [6.91, 9.35, 34.19], [2.29, 9.65, 34.18], [1.44, 9.96, 32.86], [0.19, 9.05, 32.88], [6.74, 9.4, 31.82], [2.34, 9.64, 31.62], [5.9, 6.99, 44.19], [5.71, 8.42, 44.41], [4.81, 8.74, 43.17], [3.57, 7.82, 43.15], [2.71, 8.14, 41.83], [5.66, 8.44, 41.85], [4.82, 8.74, 40.58], [3.56, 7.83, 40.58], [6.08, 6.92, 39.29], [5.66, 8.44, 39.29], [4.82, 8.74, 38.01], [3.56, 7.83, 38.01], [2.71, 8.14, 36.73], [5.66, 8.44, 36.73], [4.82, 8.74, 35.45], [3.56, 7.83, 35.45], [2.7, 8.13, 34.19], [5.66, 8.44, 34.17], [4.82, 8.73, 32.83], [3.57, 7.82, 32.87], [2.53, 8.22, 31.85], [5.71, 8.42, 31.59], [3.37, 10.62, 44.19], [3.18, 1.15, 44.41], [2.29, 1.47, 43.17], [1.05, 0.55, 43.15], [0.19, 0.87, 41.83], [3.13, 1.17, 41.85], [2.29, 1.47, 40.58], [1.03, 0.56, 40.58], [3.56, 10.56, 39.29], [3.14, 1.17, 39.29], [2.29, 1.47, 38.01], [1.03, 0.56, 38.01], [0.19, 0.87, 36.73], [3.14, 1.17, 36.73], [2.29, 1.47, 35.45], [1.03, 0.56, 35.45], [0.18, 0.87, 34.19], [3.13, 1.17, 34.17], [2.27, 1.48, 32.85], [1.04, 0.56, 32.87], [7.58, 0.93, 31.83], [3.18, 1.15, 31.62], [6.74, 9.41, 44.19], [6.55, 10.84, 44.41], [5.65, 0.26, 43.17], [4.41, 10.25, 43.15], [3.55, 10.56, 41.83], [6.5, 10.86, 41.85], [5.66, 0.26, 40.58], [4.4, 10.25, 40.58], [6.92, 9.35, 39.29], [6.5, 10.86, 39.29], [5.66, 0.26, 38.01], [4.4, 10.25, 38.01], [3.56, 10.56, 36.73], [6.5, 10.86, 36.73], [5.66, 0.26, 35.45], [4.4, 10.25, 35.45], [3.55, 10.56, 34.19], [6.5, 10.86, 34.18], [5.65, 0.26, 32.85], [4.41, 10.25, 32.87], [3.39, 10.63, 31.84], [6.55, 10.84, 31.62]], "largest_force_eV_per_A": 0.197}, "notes_on_the_results": {"warnings": ["The joined cell has rearranged, moving an atom of Ge in GeSe by 1.3 Å, and another search could end elsewhere.", "The calculated cell of GeSe differs in shape from its measured one by over 5%, so the fit and the strains may not be the real crystal's."]}, "run_times": ["structure search with the learned potential PET-MAD and D3 (278 atoms): 825 s on 16 vCPUs (AMD EPYC).", "r²SCAN+rVV10 potentials and edges of a bulk crystal in our DFT code, 2 runs (2 to 8 atoms): 5 to 7 s each on 16 vCPUs (AMD EPYC).", "HSE06 band edges of a bulk crystal in our DFT code, 2 runs (2 to 8 atoms): 6 to 10 s each on 16 vCPUs (AMD EPYC).", "r²SCAN+rVV10 relaxation of a slab in our DFT code, 3 runs (80 to 278 atoms): 82 to 882 s each on 16 vCPUs (AMD EPYC).", "r²SCAN+rVV10 single point of a slab in our DFT code, 3 runs (80 to 278 atoms): 51 to 269 s each on 16 vCPUs (AMD EPYC)."]}